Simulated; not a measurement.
{"formula": "CuSnSb2", "space_group": "I-42d", "property": "optical response and colour of a metal", "method": {"name": "r²SCAN+rVV10", "program": "dft", "known_error": "In our tests on 21 metals, its reflectance near 633 nm missed the measured one by 4 percentage points in the median, but by 19 to 28 in copper, TiN and AuAl₂, and in an earlier test by 38 in VN."}, "notes": ["The spectrum is that of independent particles, without local fields or spin–orbit coupling. The free electrons' damping isn't calculated, but taken as 0.1 eV. The transitions between bands are smeared by 0.1 eV, and their lifetimes, which would smooth peaks and dips, are left out.", "A reflectance is a flat surface's at normal incidence, and the colour is that of its mirror reflection in daylight. They and ε are means over polarisations. The film is free-standing and has that mean ε, and the sunlight is AM1.5G. The sphere is far smaller than the wavelength, and a value for a range is a mean over photon energy. The dip is the lowest clear local minimum from 390 to 750 nm, and its place is only rough.", "r²SCAN+rVV10 puts the filled d bands of Cu too high, so any transitions from them begin too low, in a true metal by some tenths of an eV.", "The lowest plasmon is taken as the first energy at which ε₁ rises through zero with an ε₂ under 2, or under 5 if that zero is sharp. The strongest peak of energy loss can lie far higher. Over 8 eV ε₁ often grazes zero, so the plasmon can be many eV wide, and another zero could have counted. Its energy hasn't been tested against measurement."], "values": {"unscreened_plasma_energy_of_free_electrons_eV": 4.27, "least_unscreened_plasma_energy_over_polarisations_eV": 4.22, "polarisation_of_plasmon_and_onset": "none, as they are those of the mean ε", "lowest_plasmon_eV": 14.05, "interband_onset_eV": null, "reflectance_percent": {"450 nm": 39, "550 nm": 35, "633 nm": 32, "650 nm": 33}, "permittivity_at_633_nm": {"ε1": 4.0, "ε2": 8.0}, "dip_in_reflectance": {"wavelength_nm": 620, "reflectance_percent": 32}, "interband_ε2": {"0.5 eV": 12, "0.75 eV": 11, "1 eV": 21, "1.25 eV": 9.8, "1.5 eV": 9.3, "2 eV": 7.7, "3 eV": 14, "5 eV": 8.1}, "colour_CIELAB": {"L*": 65, "a*": -1, "b*": -6, "C*": 6}, "sunlight_absorbed_by_an_opaque_piece_percent": 53, "daylight_through_a_10_nm_film_percent": 42, "width_of_hyperbolic_range_eV": 0.0, "absorption_of_a_small_sphere_in_water_um2_per_um3": {"400 to 700 nm": 14, "700 to 1350 nm": 11}, "mean_interband_ε2_from_800_to_2500_nm": 13}, "structure": {"cell": {"a": 6.157, "c": 12.276}, "sites": [["Cu", "4a", 0, 0, 0], ["Sn", "4b", 0, 0, 0.5], ["Sb", "8d", 0.2045, 0.25, 0.125]], "relaxed_in": "r²SCAN+rVV10", "starting_structure": "a calculated one from the Alexandria database"}, "ground_state": {"method": "r²SCAN+rVV10", "program": "dft", "energy_above_hull_meV_per_atom": 91, "magnetic_order": "none"}, "notes_on_the_results": {"notes": ["The free electrons' plasma energy is 4.27 eV (4.2 across c and 4.4 along c). The mean ε₁ first rises through zero at 1.44 eV, but with an ε₂ of 9.3 that is too damped to count as a plasmon. The lowest zero that is sharp, or has little loss, is the plasmon at 14.05 eV.", "Up to 8 eV, the mean ε₂ of the transitions between bands has local peaks of 21 at 1.0 eV and 15 at 3.2 eV. It is already over 1 at 0.3 eV, the lowest energy that is looked at, so no onset is given. A clear window, in which it stays under 1 just above the plasmon, is looked for only where the plasmon lies under 5 eV.", "At 633 nm, depending on the polarisation, it reflects 35% across c and 27% along c, a contrast of 8 points.", "Between 0.5 and 5 eV, a small sphere of it in water absorbs with its most prominent peak at 1.76 eV, where its cross-section for each volume is 15 μm² per μm³ and ε is 1.2 + 6.7i for the polarisation that absorbs most. By 5 eV that cross-section has risen further, to 66. The sphere's plasmon needs ε₁ near −3.5 and a small ε₂.", "From 3.75 eV to 4.28 eV, ε₁ is negative for one polarisation and positive for another, and that is the widest of several such stretches. But to count as hyperbolic it has to be larger in size than ε₂ in both, and no such range is 0.05 eV wide. Within that stretch it comes nearest at 3.93 eV, where ε is −3.1 + 15i across c and 2.2 + 11i along c."]}, "run_times": {"this_property": ["r²SCAN+rVV10 single point with independent-particle optics (8 atoms, 245 k-points, 128 bands, k·p interpolation between the k-points): 3.7 min on 4 vCPUs (Intel Xeon)."]}}